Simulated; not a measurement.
{"formula": "GdScO2", "space_group": "R-3m", "property": "magnetocrystalline anisotropy and orbital moments", "method": {"name": "r²SCAN with spin–orbit coupling, in the projected form, by second variation, and then self-consistently", "program": "dft", "known_error": "On insulators of Gd and Eu in our tests, the results that passed our checks missed the measured anisotropy by up to 0.4 meV for each such atom. r²SCAN has no unique form for spins that can tilt. On 60 random magnets with small cells, in the DFT code but with older PAW data and coarser k-meshes, the spin–orbit part in its multicollinear form, which we trust less, differed from the projected form's by a median of 21%, and had the other sign for 6."}, "notes": ["A half-filled f shell has next to no orbital moment, so its own anisotropy is small. In our tests on gadolinium and on compounds of it and of europium, the results that passed our checks missed the measured anisotropy by up to 0.4 meV for each such atom in insulators, in r²SCAN, and by up to 1.8 in metals, in PBEsol.", "The anisotropy is for 0 K, and includes the dipolar energy. We haven't tested the orbital moments against measurements.", "The remaining notes are on the crystal's structure and ground state.", "r²SCAN can choose the wrong magnetic order, or give one to a crystal that really has none."], "caution": "The crystal's structure or ground state is in some doubt; see the notes after the results.", "structure": {"cell": {"a": 3.629, "c": 18.304}, "sites": [["Gd", "3a", 0, 0, 0], ["Sc", "3b", 0, 0, 0.5], ["O", "6c", 0, 0, 0.3902]], "relaxed_in": "r²SCAN", "starting_structure": "a calculated one from the Alexandria database"}, "values": {"anisotropy_constant_MJ_per_m3": -1.0, "anisotropy_energy_meV_per_magnetic_atom": -0.44, "easy_plane_at_right_angles_to": "c", "direction_is_clear_of_the_known_error": true, "orbital_moments_μB": {"spins along c": {"Gd": 0.019}, "spins along a": {"Gd": 0.011}}}, "ground_state": {"method": "r²SCAN", "program": "dft", "energy_above_hull_meV_per_atom": 101, "magnetic_order": "antiferromagnetic"}, "notes_on_the_results": {"notes": ["In the calculated order, spins are parallel out to 6.28 Å, and opposed in all of the Gd–Gd pairs at 6.45 Å and in none at 7.26 Å. The real crystal's pattern can be another.", "Spin–orbit coupling is added to the collinear state by second variation, and then self-consistently. In r²SCAN the spin moments within atomic spheres are Gd ±6.88 μB. Without spin–orbit coupling, and on a rough k-mesh, the gap is about 0.6 eV. With the coupling, the narrowest in the self-consistent runs is 0.51 eV.", "The spins lie in the plane at right angles to c. Along c they cost 0.44 meV per magnetic atom more, so K = −1.00 MJ/m³.", "In meV per magnetic atom, the energy along a less that along c is made of +0.04 from spin–orbit coupling in second variation, −0.02 from making it self-consistent and −0.46 from the dipolar fields between the atoms (without a sample's shape). Half the change in each element's spin–orbit energy is Gd −0.01, Sc +0.00, O +0.01. That splits what two elements cause together equally between them, and would add up to the first part if second order were exact. Here the shares add up to +0.00, which is far from it, so they are at best a rough guide to which element causes the anisotropy.", "Orbital moments are means over a site's atoms, projected on orthogonalised (Löwdin) atomic orbitals, in second variation, and positive where parallel to the atom's spin.", "The dipolar part is summed over the spin density of the run without spin–orbit coupling. It leaves out each atom's field on itself, taking an atom to be all the points that lie nearest to it. With touching spheres as the atoms, it would be −0.44 meV per magnetic atom, in place of −0.46.", "In its projected form, r²SCAN sees the spin density only along the direction that is being tested, so a tilt of the spins away from that direction has no exchange field.", "The finest k-mesh has 968 points, with a smearing of 0.05 eV. The directions are compared by their free energies at that smearing. The PAW data and the cutoff, of 594 eV, are the defaults of the DFT code.", "The remaining notes are on the crystal's structure and ground state.", "In r²SCAN, a gap as narrow as this crystal's is often half the real one, or less."]}, "run_times": {"this_property": ["r²SCAN single point (8 atoms, 121 k-points, spin-polarised): 14 s on 8 vCPUs (Intel Xeon).", "NumPy and SciPy, dipolar sum over the spin density: 3 s on 8 vCPUs (Intel Xeon).", "r²SCAN single point with force-theorem magnetic anisotropy, continued from the converged state, 2 runs (8 atoms, 121 k-points, spin-polarised): 17 s and 48 s (968-point k-mesh for the non-self-consistent bands) on 8 vCPUs (Intel Xeon).", "r²SCAN+SOC single point, 2 runs (8 atoms, 968 k-points, non-collinear): 3.1 to 7.5 min each on 8 vCPUs (Intel Xeon).", "Together these used 95 vCPU-minutes."]}}